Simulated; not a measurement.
{"material": "amorphous B₇₄H₁₉C₇ at 2.103 g/cm³", "family": "covalent amorphous films", "design": {"base": "B", "second": "H", "second_percent": 19, "third": "C", "third_percent": 7, "fourth": null, "fourth_percent": 0, "packing": 92}, "nominal_atomic_percent": {"B": 74.0, "C": 7.0, "H": 19.0}, "method": "One cell of this glass, which learned potentials quenched from the melt and DFT then relaxed. One cell's values scatter about the glass's. Springs hindered gas molecules from forming while it was hot, and where there is Si they also hinder any O from bonding to C or H. The density is an input. So fast a quench leaves far more dangling bonds than a real film has, and the composition may really crystallise or unmix. VASP then calculated the cells in r²SCAN+rVV10 at one k-point, without spin. A cell counts as relaxed if no force is over 0.15 eV/Å. A learned potential proposes how the ions follow a strain or a field, and directions in which it slides are pinned. That can leave one cell's modulus a fifth too high. The moduli are Voigt's averages, an upper bound. Neighbours are counted within 0.4 Å of the sum of their covalent radii but not across four-membered rings, and their means are over the atoms other than hydrogen. The mean bond length averages each kind of bond's median, and leaves out bonds to hydrogen. The formation energy is from the elements' crystals and molecules, whose runs had their own cutoff and k-meshes, with no correction. The electrons' responses are plain r²SCAN's. The spectrum is of independent electrons on a finer mesh, with the empty bands raised by HSE06's shift. The index is at 633 nm, from ε∞ in a finite field, with that spectrum's dispersion. A defect's absorption can pull a cell's index below √ε∞.", "check_against_measurements": {"summary": "Against measurements on deposited films, at their measured densities, this method's mean error, and its root-mean-square error in a change, were: Young's modulus 15% high and 31% (9 cases, and 4 with no value); index 31% high and 76% (10 cases, and 7 with no value); dielectric constant κ 4% low and 23% (13 cases, and 1 with no value). Over amorphous materials of all sorts, they were 1% high and 2% for 50 bond lengths, and 1% high and 13% for 53 coordination numbers. The index did no better than predicting no change. No formation energy or thermal conductivity was compared.", "properties": {"Young's modulus": {"bar": "missed, with an error in a change of 31%, against a bar of 22% and 143% for predicting no change", "least_change_taken_as_resolved": "37%"}, "dielectric constant κ": {"bar": "missed, with an error in a change of 23%, against a bar of 15% and 40% for predicting no change", "least_change_taken_as_resolved": "27%"}, "mean bond length": {"bar": "missed, with an error in a change of 2.7% among films, against a bar of 2% and 22% for predicting no change", "least_change_taken_as_resolved": "4%"}, "mean coordination number": {"bar": "missed, with an error in a change of 13% (15% among films), against a bar of 10% and 69% for predicting no change", "least_change_taken_as_resolved": "17%"}}, "failed": {"refractive index": "an error in a change of 76%, against a bar of 3.5% and 18% for predicting no change"}}, "atoms_in_the_cell": {"B": 86, "C": 8, "H": 22}, "density_g_per_cm3": 2.103, "youngs_modulus_gpa": 240.974, "mean_coordination": 5.777, "mean_bond_length_angstrom": 1.761, "formation_energy_ev_per_atom": 0.13, "pressure_gpa": 6.018, "bulk_modulus_gpa": 141.008, "shear_modulus_gpa": 99.152, "hse06_gap_between_levels_at_gamma_ev": 0.786, "failures": ["It gave no response to a field. Its ε∞ was very uneven or far too large, as a level in the gap can make it, and is left out."], "structure_from_the_learned_potential": {"cubic_cell_side_angstrom": 9.388, "positions_angstrom": {"B": [[6.758, 9.127, 8.01], [8.898, 2.337, 5.944], [2.886, 1.635, 7.078], [8.708, 4.737, 7.133], [7.061, 5.472, 3.142], [0.091, 0.826, 8.832], [3.686, 0.583, 0.376], [7.426, 2.087, 3.366], [4.063, 8.609, 1.615], [4.319, 8.499, 3.498], [2.132, 0.816, 2.901], [7.332, 0.027, 4.973], [7.481, 0.121, 3.299], [5.599, 1.135, 5.53], [8.364, 6.919, 9.194], [8.659, 6.386, 6.899], [5.882, 4.173, 5.585], [7.528, 4.922, 1.589], [9.06, 2.655, 3.016], [6.695, 7.837, 5.024], [7.486, 8.139, 1.165], [9.045, 0.012, 4.21], [7.136, 2.478, 9.328], [2.157, 0.715, 5.676], [0.525, 2.714, 4.567], [8.548, 0.615, 5.953], [6.627, 7.694, 9.094], [5.838, 5.634, 6.871], [4.361, 5.115, 6.067], [6.244, 5.073, 0.509], [6.974, 6.866, 6.402], [6.299, 2.996, 7.912], [8.56, 9.297, 7.482], [2.62, 8.361, 5.751], [6.001, 2.647, 6.264], [6.577, 9.35, 0.293], [3.943, 8.372, 6.851], [5.372, 9.378, 7.028], [5.53, 6.406, 9.093], [3.869, 5.95, 4.556], [2.646, 2.462, 5.562], [7.414, 4.524, 4.572], [0.478, 2.297, 8.116], [5.031, 7.324, 4.415], [4.132, 2.074, 1.159], [1.005, 8.891, 8.112], [2.344, 9.299, 1.333], [9.362, 7.661, 7.618], [7.965, 3.655, 8.339], [6.557, 7.064, 3.488], [5.249, 0.655, 1.112], [8.662, 0.223, 1.01], [2.699, 8.474, 2.799], [5.181, 1.767, 2.547], [3.083, 9.286, 4.288], [7.696, 7.711, 7.729], [1.757, 3.782, 4.981], [5.213, 5.726, 3.296], [4.826, 1.649, 7.028], [0.784, 7.417, 9.108], [6.613, 3.473, 1.341], [0.669, 1.329, 3.482], [3.289, 3.284, 4.097], [4.059, 6.908, 5.907], [5.528, 9.354, 2.646], [7.926, 5.216, 9.225], [8.252, 3.113, 4.506], [4.527, 4.371, 4.443], [7.756, 0.927, 8.949], [2.408, 9.288, 7.219], [9.192, 7.862, 1.118], [0.936, 8.987, 0.457], [3.45, 2.168, 2.737], [0.614, 1.122, 5.213], [7.778, 6.344, 4.659], [7.371, 5.271, 6.084], [3.892, 0.471, 8.041], [6.348, 4.763, 8.279], [5.465, 7.743, 6.194], [7.295, 1.79, 5.329], [8.626, 1.049, 2.526], [8.293, 3.665, 0.706], [2.521, 1.593, 1.347], [4.736, 0.736, 4.086], [3.208, 1.556, 4.259], [5.588, 3.538, 9.313]], "C": [[6.218, 2.936, 2.794], [4.112, 3.402, 0.333], [9.187, 3.307, 7.268], [9.257, 3.71, 1.882], [1.911, 6.32, 9.024], [5.997, 4.219, 3.728], [0.894, 4.745, 2.063], [6.827, 8.305, 2.568]], "H": [[0.127, 8.319, 4.11], [0.879, 5.116, 3.09], [1.891, 4.329, 1.887], [3.641, 4.491, 6.77], [0.759, 5.578, 1.397], [2.553, 6.296, 0.513], [8.937, 6.597, 4.55], [2.049, 7.495, 2.933], [4.362, 7.593, 1.083], [4.692, 5.767, 2.234], [2.808, 6.074, 4.055], [1.524, 5.313, 8.854], [4.386, 6.41, 8.832], [1.596, 4.861, 5.441], [1.734, 7.597, 5.561], [2.056, 2.242, 7.837], [1.683, 2.319, 0.926], [2.254, 3.95, 3.757], [3.411, 3.363, 8.892], [2.545, 6.54, 8.167], [0.08, 7.385, 2.169], [3.811, 4.239, 0.964]]}}, "structure_relaxed_by_dft": {"cubic_cell_side_angstrom": 9.388, "positions_angstrom": {"B": [[6.743, 9.114, 8.027], [8.921, 2.37, 5.97], [2.963, 1.64, 7.038], [8.757, 4.771, 7.36], [7.039, 5.449, 3.123], [0.035, 0.763, 8.889], [3.65, 0.615, 0.306], [7.413, 2.101, 3.387], [4.017, 8.633, 1.586], [4.254, 8.499, 3.645], [2.143, 0.898, 2.848], [7.474, 9.37, 4.997], [7.564, 9.382, 3.295], [5.678, 1.079, 5.56], [8.359, 6.914, 9.186], [8.534, 6.39, 6.845], [5.868, 4.118, 5.54], [7.543, 4.902, 1.579], [9.038, 2.688, 3.026], [6.728, 7.833, 4.985], [7.464, 8.213, 1.153], [9.143, 0.023, 4.252], [7.09, 2.435, 9.362], [2.166, 0.715, 5.741], [0.518, 2.775, 4.579], [8.619, 0.655, 5.991], [6.588, 7.694, 9.096], [5.808, 5.61, 6.859], [4.383, 5.004, 6.091], [6.236, 5.074, 0.491], [6.933, 6.88, 6.446], [6.293, 3.0, 7.91], [8.547, 9.253, 7.51], [2.623, 8.505, 5.697], [6.003, 2.609, 6.265], [6.403, 9.293, 0.257], [3.924, 8.306, 6.872], [5.354, 9.357, 7.056], [5.491, 6.437, 9.211], [3.918, 5.992, 4.66], [2.618, 2.34, 5.414], [7.404, 4.518, 4.606], [0.219, 2.293, 8.286], [5.059, 7.324, 4.506], [4.069, 2.1, 1.054], [0.99, 8.853, 8.126], [2.328, 9.3, 1.344], [9.322, 7.587, 7.668], [7.928, 3.604, 8.331], [6.558, 7.041, 3.492], [5.139, 0.587, 1.131], [8.753, 0.178, 1.073], [2.694, 8.532, 2.818], [5.035, 1.785, 2.64], [3.087, 0.091, 4.287], [7.677, 7.713, 7.765], [1.757, 3.811, 4.94], [5.194, 5.737, 3.336], [4.811, 1.605, 7.008], [0.784, 7.364, 9.133], [6.586, 3.443, 1.343], [0.686, 1.361, 3.491], [3.253, 3.382, 4.178], [4.352, 6.705, 6.167], [5.444, 9.302, 2.626], [7.95, 5.185, 9.148], [8.23, 3.111, 4.539], [4.514, 4.434, 4.416], [7.695, 0.869, 9.108], [2.394, 9.293, 7.241], [9.152, 7.819, 1.148], [0.953, 8.916, 0.499], [3.294, 2.247, 2.494], [0.675, 1.202, 5.212], [7.811, 6.301, 4.55], [7.349, 5.343, 6.054], [3.87, 0.426, 8.008], [6.324, 4.754, 8.244], [5.54, 7.87, 6.202], [7.339, 1.771, 5.358], [8.647, 1.059, 2.571], [8.272, 3.637, 0.699], [2.453, 1.604, 1.187], [4.836, 0.67, 4.134], [3.486, 1.712, 3.96], [5.567, 3.534, 9.296]], "C": [[6.173, 2.926, 2.812], [4.095, 3.471, 0.294], [9.199, 3.311, 7.299], [9.238, 3.716, 1.861], [1.939, 6.286, 9.01], [5.987, 4.208, 3.744], [0.908, 4.738, 1.997], [6.783, 8.304, 2.566]], "H": [[0.248, 8.348, 4.111], [0.912, 5.167, 3.007], [1.891, 4.278, 1.826], [3.652, 4.396, 6.801], [0.798, 5.545, 1.294], [2.606, 6.24, 0.484], [8.976, 6.536, 4.459], [2.022, 7.568, 2.99], [4.301, 7.582, 1.107], [4.65, 5.797, 2.284], [2.83, 6.188, 4.255], [1.578, 5.27, 8.805], [4.379, 6.451, 8.803], [1.64, 4.864, 5.473], [1.879, 7.638, 5.393], [2.284, 2.362, 7.72], [1.59, 2.271, 0.71], [2.257, 4.012, 3.719], [3.376, 3.46, 8.862], [2.55, 6.555, 8.143], [0.01, 7.306, 2.191], [3.823, 4.3, 0.956]]}}, "run_times": ["melt and quenches on learned NEPs in LAMMPS, and an anneal on PET-MAD-S 1.6, 6 runs (114 to 116 atoms): 5,991 to 7,577 s each on 4 vCPUs (AMD EPYC).", "r²SCAN+rVV10 relaxation in VASP, 6 runs (114 to 116 atoms): 409 to 825 s each on 16 vCPUs (AMD EPYC, Intel Xeon).", "r²SCAN response to a field in VASP, 3 runs (116 atoms): 445 to 859 s each on 16 vCPUs (AMD EPYC, Intel Xeon).", "r²SCAN+rVV10 force constants in VASP, with no result: 448 s on 16 vCPUs (AMD EPYC).", "r²SCAN+rVV10 elastic constants in VASP, with no result: 442 s on 16 vCPUs (AMD EPYC).", "HSE06 levels in VASP, 4 runs (114 to 116 atoms): 45 to 62 s each on 16 vCPUs (AMD EPYC, Intel Xeon).", "r²SCAN optical spectrum in VASP, 4 runs (114 to 116 atoms): 159 to 215 s each on 16 vCPUs (AMD EPYC, Intel Xeon).", "r²SCAN+rVV10 force constants in VASP, 2 runs (116 atoms): 439 to 626 s each on 16 vCPUs (AMD EPYC, Intel Xeon).", "r²SCAN+rVV10 elastic constants in VASP, 5 runs (114 to 116 atoms): 762 to 1,670 s each on 16 vCPUs (AMD EPYC, Intel Xeon).", "r²SCAN response to a field in VASP, with no result: 1,962 s on 16 vCPUs (AMD EPYC)."]}